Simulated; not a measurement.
{"formula": "Hf9Re4Fe", "space_group": "P6_3/mmc", "property": "Bader charges", "method": {"name": "r²SCAN, with Bader's analysis of the density", "program": "our DFT code", "known_error": "In our tests on over 100 crystals, our DFT code's and VASP's mean charges of an element differed by 0.01 e in the median, and by about 0.3 e at most, in perchlorates, where our DFT code's match a calculation with all the electrons."}, "notes": ["Sites are numbered by element in the order of the structure's list, and are given only where an element's atoms differ by 0.05 e or more.", "A Bader charge is not an oxidation state: in a salt it's usually smaller, and in an alloy it also counts how the atoms share the space.", "Our own script averages the atoms' charges, and gives any maximum of the density on a bond between two like atoms of a non-metal or metalloid to those atoms.", "Electrons between the atoms, as in an electride, count as an atom's unless the density has a maximum there.", "The values leave out spin–orbit coupling."], "caution": "The crystal's structure or ground state is in some doubt; see the notes after the results.", "structure": {"cell": {"a": 8.545, "c": 8.424}, "sites": [["Hf", "6h", 0.5402, 0.0804, 0.25], ["Hf", "12k", 0.2002, 0.4004, 0.0591], ["Re", "2a", 0, 0, 0], ["Re", "6h", 0.89, 0.78, 0.25], ["Fe", "2c", "1/3", "2/3", 0.25]], "relaxed_in": "r²SCAN", "starting_structure": "a calculated one from the Materials Project"}, "values": {"mean_charges_e": {"Hf": 1.02, "Re": -1.67, "Fe": -2.49}, "charges_of_unlike_sites_e": {"Hf1": 0.83, "Hf2": 1.11, "Re1": -0.83, "Re2": -1.94}, "mean_basin_volumes_Å3": {"Hf": 17.0, "Re": 22.8, "Fe": 22.0}}, "ground_state": {"method": "r²SCAN", "program": "our DFT code", "energy_above_hull_meV_per_atom": 0, "magnetic_order": "antiferromagnetic", "kind_of_order_is_decided_in_this_method": false}, "notes_on_the_results": {"notes": ["The remaining notes are on the crystal's structure and ground state.", "The magnetic order is undecided, since the lowest states are too close to rank with confidence. DFT often gives a metal weak moments that the real one lacks, so this one's may not be real."]}, "run_times": {"this_property": ["Our DFT code, r²SCAN single point with Bader charges (28 atoms, 6×6×6 k-mesh, spin-polarised): 9.1 min on 16 vCPUs (Intel Xeon)."]}}